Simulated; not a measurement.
{"formula": "C9H8O", "space_group": "P2_1/c", "property": "effective masses", "method": {"name": "r²SCAN+rVV10 without spin–orbit coupling or phonons, as the bare bands' conductivity masses, averaged over each edge's carriers at 300 K", "program": "The DFT code and BoltzTraP2 26.3.1"}, "notes": ["A carrier's mass is the harmonic mean over directions.", "The distance to the next band is the least at one k-point, among the states within 0.1 eV of the edge.", "A density-of-states mass gives the effective density of states at 300 K, and can lie under the conductivity mass where a band isn't parabolic.", "Coordinates of k are in the reciprocal axes of the conventional cell.", "The remaining notes are on the crystal's structure and ground state.", "In a crystal of molecules, the gap in r²SCAN+rVV10 was typically 35 to 45% narrower than by G₀W₀ in our tests."], "values": {"electron_mass_mₑ": 6.7, "electron_masses_by_direction_mₑ": {"along b": 6.0, "at 4° from the normal to the ab plane": 6.0, "at 4° from a": 8.6}, "electron_density_of_states_mass_mₑ": 6.6, "effective_density_of_conduction_states_at_300_K_per_cm3": 4.3e+20, "conduction_bottom_at": "zone-boundary point k = (0.5, 0, 0)", "distance_to_the_next_conduction_band_eV": 0.0, "hole_mass_mₑ": 7.5, "hole_masses_by_direction_mₑ": {"at 2° from [101]": 5.2, "along b": 7.3, "at 22° from [10−1]": 14}, "hole_density_of_states_mass_mₑ": 5.4, "effective_density_of_valence_states_at_300_K_per_cm3": 3.2e+20, "valence_top_at": "Γ", "distance_to_the_next_valence_band_eV": 0.0}, "structure": {"cell": {"a": 5.85, "b": 12.489, "c": 9.103, "beta": 93.34}, "sites": [["C", "4e", 0.0432, 0.1268, 0.4379], ["C", "4e", 0.076, 0.6055, 0.3629], ["C", "4e", 0.0967, 0.1374, 0.5946], ["C", "4e", 0.1422, 0.076, 0.1926], ["C", "4e", 0.1749, 0.657, 0.1198], ["C", "4e", 0.2009, 0.0864, 0.3415], ["C", "4e", 0.2339, 0.6465, 0.2689], ["C", "4e", 0.3032, 0.1261, 0.6671], ["C", "4e", 0.3231, 0.1388, 0.825], ["H", "4e", 0.047, 0.6572, 0.8396], ["H", "4e", 0.1255, 0.5975, 0.4788], ["H", "4e", 0.1594, 0.1555, 0.8763], ["H", "4e", 0.2669, 0.0446, 0.1202], ["H", "4e", 0.2958, 0.6915, 0.0472], ["H", "4e", 0.3702, 0.0624, 0.3837], ["H", "4e", 0.4022, 0.6701, 0.3136], ["H", "4e", 0.4588, 0.1086, 0.6122], ["O", "4e", 0.4977, 0.6328, 0.5991]], "relaxed_in": "r²SCAN+rVV10", "starting_structure": "a measured one from the Crystallography Open Database"}, "ground_state": {"method": "r²SCAN+rVV10", "program": "dft", "energy_above_hull_meV_per_atom": 209, "magnetic_order": "none"}, "notes_on_the_results": {"notes": ["The remaining notes are on the crystal's structure and ground state.", "Its volume ends 7% smaller than in the measured structure from which it began. The calculation leaves out thermal and zero-point expansion."], "on_the_method": {"known_error": "We have no test on crystals of molecules or on bands as narrow as its electrons' and holes', whose masses depend strongly on the functional, and whose real carriers often hop as small polarons."}}, "run_times": {"this_property": ["r²SCAN+rVV10 single point with band energies, 6 runs (72 atoms, 20 k-points): from 13 s (bands at 30 k-points) to 1.7 min (bands at 320 k-points) on 16 vCPUs (Intel Xeon), summing to 5.7 min.", "BoltzTraP2, band interpolation and Boltzmann transport (72 atoms, 12 bands, 463 irreducible k-points): 21 s on 4 vCPUs (AMD EPYC).", "Together these used 93 vCPU-minutes."]}}